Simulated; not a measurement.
{"formula": "Rb2PaPuO6", "space_group": "P4/mmm", "property": "altermagnetism and spin splitting", "method": {"name": "r²SCAN+U (U = 1 eV on Pu)", "program": "dft", "known_error": "Its classing of a given order agreed with a second analysis for all 137 antiferromagnets in our tests, so it is as sure as the calculated order and structure."}, "notes": ["In the calculated order, spins are opposed in all of the Pu–Pu pairs at 4.34 Å and in none at 6.14 Å. The real crystal's pattern can be another.", "The values leave out spin–orbit coupling.", "The remaining notes are on the crystal's structure and ground state.", "Few compounds of Pa have been made, so a missing competing phase is likelier than usual.", "The moments on plutonium are the spins alone, without the orbital moment, which opposes the spin and is usually as large or larger. The real moments on plutonium, and their order, may be quite different, or they may vanish.", "With spin–orbit coupling a gap in r²SCAN+U is usually too narrow, so it needn't be nearer the real one than the gap without.", "r²SCAN+U can choose the wrong magnetic order, or give one to a crystal that really has none."], "values": {"is_altermagnet": false, "largest_spin_moment_within_a_sphere_μB": 2.81}, "structure": {"cell": {"a": 4.342, "c": 8.67}, "sites": [["Rb", "2g", 0, 0, 0.2562], ["Pa", "1c", 0.5, 0.5, 0], ["Pu", "1d", 0.5, 0.5, 0.5], ["O", "2e", 0, 0.5, 0.5], ["O", "2f", 0, 0.5, 0], ["O", "2h", 0.5, 0.5, 0.2533]], "relaxed_in": "r²SCAN+U (U = 1 eV on Pu)", "starting_structure": "a calculated one from the Alexandria database"}, "ground_state": {"method": "r²SCAN+U", "program": "dft", "energy_above_hull_meV_per_atom": 22, "magnetic_order": "antiferromagnetic"}, "notes_on_the_results": {"notes": ["It isn't an altermagnet, since a translation takes one spin's atoms to the other's, which makes the two spins' bands the same at every k-point. None of the orders that were searched is one."]}}